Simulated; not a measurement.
{"formula": "BaCaGe", "space_group": "Pnma", "property": "relaxed structure and formation energy", "method": {"name": "r²SCAN", "program": "dft", "known_error": "On alloys and other crystals with few anions or none in our tests, it missed measured formation enthalpies by 0.05 eV per atom and volumes by 1.5% on average."}, "notes": ["A learned potential took the relaxation's first steps, and DFT finished it. No distortion of lower symmetry was looked for, except any that an order of spins or orbitals brings, so the crystal may be unstable against one.", "The hull is built from a list of measured and predicted phases of these elements, in the same method. Most of those were relaxed by a learned potential and then loosely by DFT, which in a few left the potential's cell as it was.", "The formation energy is relative to bcc Ba, fcc Ca and diamond Ge."], "caution": "Some of these results are doubtful; see the notes after them.", "values": {"formation_energy_eV_per_atom": -0.718, "energy_above_hull_meV_per_atom": 0, "cohesive_energy_eV_per_atom": 3.38, "band_gap_eV": 0.47, "gap_is_direct": true, "least_direct_gap_eV": 0.47, "density_g_per_cm3": 4.15, "volume_Å3_per_atom": 33.34, "magnetic_order": "none", "dimensions_of_bonding": 3, "is_polar": false, "nearest_neighbours_Å": {"Ca–Ge": 3.1, "Ba–Ge": 3.39}, "neighbours": {"Ba": "5 Ge (1 at 3.39, 2 at 3.61 and 2 at 3.74 Å), 6 Ca at 3.70 to 4.04 Å and 2 Ba at 4.14 Å [1 more Ge at 4.46 Å]", "Ca": "4 Ge (1 at 3.10, 2 at 3.11 and 1 at 3.14 Å), 6 Ba at 3.70 to 4.04 Å and 2 Ca at 3.79 Å", "Ge": "4 Ca (1 at 3.10, 2 at 3.11 and 1 at 3.14 Å) and 5 Ba (1 at 3.39, 2 at 3.61 and 2 at 3.74 Å) [1 more Ba at 4.46 Å]"}, "lowest_mixture_of_other_formulas": [{"formula": "Ba2Ge", "space_group": "Pnma", "share_of_atoms": 0.5, "formation_energy_eV_per_atom": -0.64, "structure_is_from": "the Materials Project"}, {"formula": "Ca2Ge", "space_group": "Pnma", "share_of_atoms": 0.5, "formation_energy_eV_per_atom": -0.723, "structure_is_from": "the Materials Project"}], "energy_above_that_mixture_meV_per_atom": -36}, "structure": {"cell": {"a": 8.601, "b": 5.092, "c": 9.135}, "sites": [["Ba", "4c", 0.0276, 0.25, 0.1765], ["Ca", "4c", 0.1419, 0.25, 0.5759], ["Ge", "4c", 0.2827, 0.25, 0.8931]], "relaxed_in": "r²SCAN", "before_relaxation": {"source": "a calculated one from the Materials Project", "space_group": "Pnma", "cell": {"a": 8.617, "b": 5.098, "c": 9.184}, "sites": [["Ba", "4c", 0.0272, 0.25, 0.1756], ["Ca", "4c", 0.1409, 0.25, 0.5747], ["Ge", "4c", 0.2822, 0.25, 0.8916]]}}, "notes_on_the_results": {"notes": ["With a gap as narrow as this crystal's, r²SCAN can put the wrong valley lowest, as it does in Ge.", "Another structure of this formula, one built by analogy with a form of BaMgGe, in space group P4/nmm, lies 2 meV per atom below the crystal, which counts as a tie, and its volume is about 2% larger.", "The relaxed crystal is itself among the listed phases, one from the Materials Project, and the Materials Project or the COD lists a sample in its space group.", "No moments survive from a start with parallel spins.", "The band gap is direct, at Γ.", "In r²SCAN, a gap as narrow as this crystal's is often half the real one, or less."]}, "run_times": {"relaxation_and_ground_state": ["r²SCAN single point, 2 runs (12 atoms): 7 s (90 k-points) and 22 s (24 k-points, spin-polarised) on 4 vCPUs (AMD EPYC).", "r²SCAN relaxation (12 atoms, 54 k-points, 5 steps): 42 s on 4 vCPUs (Intel Xeon 6975P-C).", "r²SCAN single point with band energies (12 atoms, 60 k-points, bands at 93 k-points): 5 s on one H100 GPU.", "r²SCAN single point with band energies (12 atoms, 60 k-points, bands at 4 k-points): 12 s on 4 vCPUs (Intel Xeon 6975P-C).", "Together these used 5.5 vCPU-minutes and 5 s of an H100."]}}